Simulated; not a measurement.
{"series": "Scattering at the faces of FeSi2 (α phase, with no vacancies), flat and bare", "what_changes": "the face", "about": "These values are gathered from the members' own records, and the series may have further members that aren't given here. A pair of members is compared in the methods that have both. The methods disagree on it if two put it in opposite orders, each by more than any stated margin, and it's otherwise too close to tell if one is within that margin. Signs are counted likewise. A percentage is null where the mean size is within the margin. Agreement between methods doesn't show that they're right.", "quantities": [{"quantity": "drift_lost", "methods_and_checks": ["Plane-wave PAW DFT in the DFT code gave the probabilities with which the face reflects each Bloch state at the Fermi level of a half-infinite crystal into each other one. Boltzmann's equation then gave what that costs a current along the face, with the crystal's own band velocities and one mean free path for all states. Nothing is fitted. Each face is flat, and was relaxed in r²SCAN in its smallest repeat. All methods share those structures. Faces and their endings were chosen by their geometry, and not by their energies. drift_lost is 0 for a face that keeps every electron's velocity along it, and 1 for a diffuse one, and it passes 1 where electrons are turned back. One minus it is the specularity that gives a thick film the same resistivity under Fuchs' boundary condition on this crystal's own Fermi surface. That isn't the one that the free-electron formula would fit, nor the share that keeps its wavevector. The added resistivity times the thickness is for one such face on a film that is much thicker than the mean free path, and doesn't depend on that path. Both are means over the current's directions in the face, unless one is named. A point defect's cross-section is the rise in drift_lost over the flat bare face's, times the area for each defect. The atoms are frozen. Left out are roughness on scales beyond the cell, any conduction by surface states or by a covering layer itself, collisions while an electron lingers at the face, and a thin film's own quantised bands. This method missed its lab check. The main method differed from 14 measured rises in resistivity of thin single-crystal films, of 6 elemental metals, by a factor of 1.8 on average (all too low), with a guessed roughness or cover and the other face diffuse. In the one magnet it was over fourfold too low. It differed from 12 measured effects of covering or roughening a face by a factor of 2.0 on average, and on differences between one metal's covers did hardly better than predicting none. Nearly all of those measurements are from one laboratory. No compound has a firm check. Earlier calculations of scattering at faces missed too. For adsorbates in eight small cells, a cutoff of 570 eV, a thicker slab and a denser self-consistent mesh each moved drift_lost by at most 1.5%, four times the summed k-points by at most 3% (but one bare face's by 7%), and a deeper and finer relaxation by at most 6%. Cells 1.5 times as wide moved it by at most 3% for four rough faces and by +13% for an oxidised one, and raised four lone adsorbates' cross-sections by 0 to 23%. A smearing of 0.2 eV can itself change a face's reflections. Quantum wave packets, in tight-binding models fitted to DFT, were run on wide unrelaxed films 4 to 10 nm thick, with a lifetime of 15 fs. Their rise over the bulk's resistivity was the following multiple of this model's for the same finite film: 1.07 to 1.4 for rough Cu(111) and Cu(100), 1.4 to 1.6 for rough Rh(111), 1.6 to 2.4 for rough Mo(100), 0.8 to 0.9 for flat Cu(111), 1.2 to 1.3 for flat Rh(111), and 1.6 to 1.9 for flat Mo(100). On flat Cu(100) they gave a rise of 2 to 4%, where this model gives under 0.5%."], "members": [{"member": "alpha-FeSi2(001), ending in Si that lies 1.39 Å above the next layer, of Fe"}, {"member": "alpha-FeSi2(100), ending in Si"}]}, {"quantity": "one face's added resistivity times the film's thickness, in µΩ cm nm", "methods_and_checks": ["Plane-wave PAW DFT in the DFT code gave the probabilities with which the face reflects each Bloch state at the Fermi level of a half-infinite crystal into each other one. Boltzmann's equation then gave what that costs a current along the face, with the crystal's own band velocities and one mean free path for all states. Nothing is fitted. Each face is flat, and was relaxed in r²SCAN in its smallest repeat. All methods share those structures. Faces and their endings were chosen by their geometry, and not by their energies. drift_lost is 0 for a face that keeps every electron's velocity along it, and 1 for a diffuse one, and it passes 1 where electrons are turned back. One minus it is the specularity that gives a thick film the same resistivity under Fuchs' boundary condition on this crystal's own Fermi surface. That isn't the one that the free-electron formula would fit, nor the share that keeps its wavevector. The added resistivity times the thickness is for one such face on a film that is much thicker than the mean free path, and doesn't depend on that path. Both are means over the current's directions in the face, unless one is named. A point defect's cross-section is the rise in drift_lost over the flat bare face's, times the area for each defect. The atoms are frozen. Left out are roughness on scales beyond the cell, any conduction by surface states or by a covering layer itself, collisions while an electron lingers at the face, and a thin film's own quantised bands. This method missed its lab check. The main method differed from 14 measured rises in resistivity of thin single-crystal films, of 6 elemental metals, by a factor of 1.8 on average (all too low), with a guessed roughness or cover and the other face diffuse. In the one magnet it was over fourfold too low. It differed from 12 measured effects of covering or roughening a face by a factor of 2.0 on average, and on differences between one metal's covers did hardly better than predicting none. Nearly all of those measurements are from one laboratory. No compound has a firm check. Earlier calculations of scattering at faces missed too. For adsorbates in eight small cells, a cutoff of 570 eV, a thicker slab and a denser self-consistent mesh each moved drift_lost by at most 1.5%, four times the summed k-points by at most 3% (but one bare face's by 7%), and a deeper and finer relaxation by at most 6%. Cells 1.5 times as wide moved it by at most 3% for four rough faces and by +13% for an oxidised one, and raised four lone adsorbates' cross-sections by 0 to 23%. A smearing of 0.2 eV can itself change a face's reflections. Quantum wave packets, in tight-binding models fitted to DFT, were run on wide unrelaxed films 4 to 10 nm thick, with a lifetime of 15 fs. Their rise over the bulk's resistivity was the following multiple of this model's for the same finite film: 1.07 to 1.4 for rough Cu(111) and Cu(100), 1.4 to 1.6 for rough Rh(111), 1.6 to 2.4 for rough Mo(100), 0.8 to 0.9 for flat Cu(111), 1.2 to 1.3 for flat Rh(111), and 1.6 to 1.9 for flat Mo(100). On flat Cu(100) they gave a rise of 2 to 4%, where this model gives under 0.5%."], "members": [{"member": "alpha-FeSi2(001), ending in Si that lies 1.39 Å above the next layer, of Fe"}, {"member": "alpha-FeSi2(100), ending in Si"}]}]}